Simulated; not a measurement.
{"formula": "Y2Se", "space_group": "Cmcm", "property": "band gap", "method": {"name": "HSE06, without phonons or spin–orbit coupling", "program": "dft", "known_error": "In our tests HSE06 closed several narrow gaps, of up to 0.3 eV, and an optical one of 0.75 eV. A zero can also be false where the real crystal has a lower symmetry."}, "notes": ["The calculation keeps the crystal's symmetry, so it could miss a gap that needs orbitals or charges to order, or atoms to pair."], "values": {"band_gap_eV": 0.0}, "structure": {"cell": {"a": 3.864, "b": 14.848, "c": 5.774}, "sites": [["Y", "4c", 0, 0.0543, 0.25], ["Y", "4c", 0, 0.3394, 0.25], ["Se", "4c", 0, 0.6957, 0.25]], "relaxed_in": "r²SCAN+rVV10", "starting_structure": "a calculated one from the Alexandria database"}, "ground_state": {"method": "r²SCAN+rVV10", "program": "dft", "energy_above_hull_meV_per_atom": 13, "band_gap_eV": 0.0, "magnetic_order": "none"}, "run_times": {"this_property": ["HSE06 single point with band energies (6 atoms, 135 k-points, bands at 9 k-points): 32 s on 16 vCPUs (AMD EPYC)."]}}